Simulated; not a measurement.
{"formula": "NaCaSiO3(OH)", "space_group": "P2_1", "property": "point defect", "of": {"defect": "F on O's site", "site": ["O", "2a", 0.1755, 0.0024, 0.802]}, "method": {"name": "HSE06 supercell at one k-point, with the atoms held where r²SCAN left them after a search in PBEsol, and corrected for its size", "program": "VASP 6.6.1, with our DFT code for the band gap and the permittivities, and pydefect 0.10.1 for the correction"}, "notes": ["Only the nearest neighbours are listed, so longer bonds may be left out.", "The remaining notes are on the crystal's structure and ground state.", "The gap in r²SCAN is typically 20 to 30% too narrow, by our tests."], "caution": "Some of these results are doubtful; see the notes after them.", "values": {"host_band_gap_eV": 6.29, "stable_charges": [1, -1], "transition_levels": [{"charges": "+1/-1", "above_valence_band_eV": 4.35, "below_conduction_band_eV": 1.94}]}, "structure": {"cell": {"a": 5.4, "b": 7.033, "c": 5.453, "beta": 116.46}, "sites": [["Na", "2a", 0.1376, 0, 0.2572], ["Ca", "2a", 0.504, 0.2516, -0.007], ["H", "2a", 0.4603, 0.268, 0.4639], ["Si", "2a", 0.1566, 0.5116, 0.3737], ["O", "2a", 0.1755, 0.0024, 0.802], ["O", "2a", 0.2651, 0.5047, 0.7032], ["O", "2a", 0.2885, 0.6928, 0.2884], ["O", "2a", 0.2888, 0.315, 0.2948]], "relaxed_in": "r²SCAN", "starting_structure": "a measured one from the Crystallography Open Database"}, "ground_state": {"method": "r²SCAN", "program": "our DFT code", "energy_above_hull_meV_per_atom": 0, "magnetic_order": "none"}, "notes_on_the_results": {"notes": ["Charges from +1 to −1 were calculated, in a supercell of 96 atoms whose images lie 9.8 Å apart. There, at one mean-value k-point, away from Γ, VASP relaxed 13 defect structures with PBEsol, and then, with r²SCAN, the best at each charge that the defect held. A relaxation stops, often at its first step in the second functional, once it is predicted to gain under 4 meV more in the first or 8 meV in the second, and that gain is counted. One that runs out of steps may have up to 50 meV left. The size correction (after Kumagai and Oba) uses a static permittivity of 6.8 to 12.1 by axis. Of three sites it is on the one that is lowest at a charge of +1, by 0.15 and 0.16 eV in PBEsol. Its other charges were started only there, and on another site its levels may differ. Of the four sites that O has, only three were calculated.", "VASP then ran HSE06 on three of the defect's structures and on the perfect cell, with the atoms held. Those are the states that were stable in r²SCAN or might become so, and the hybrid hasn't tested any other charge. The valence-band top is the perfect cell's highest level, moved by r²SCAN's step from its k-point to the true top, and the gap of 6.3 eV is HSE06's by our DFT code.", "As the Fermi level rises through the gap, the defect's charge goes from +1 to −1. (+1/−1) lies 4.35 eV above the valence-band top and 1.94 eV below the conduction-band bottom. It takes more than one electron at once (negative U), and there the charge 0 lies 1.85 eV higher by a hydrogen-like estimate.", "Counting from the valence-band top, the study from r²SCAN's energies, in the same gap, has (+1/−1) at 4.20 eV.", "At a charge of +1, it has 1 Si at 1.70 Å and 1 Ca at 2.53 Å, where O had 1 Si at 1.61 Å and 2 Ca at 2.38 Å (of which 1 Ca is now 2.59 Å away). At a charge of −1, it has 2 Ca at 2.20 to 2.27 Å and 1 Na at 2.23 Å, where O had 1 Si at 1.61 Å and 2 Ca at 2.38 Å (of which 1 Si is now 2.78 Å away), and lies 0.6 Å off the site, and one H atom has moved 1.5 Å off its site.", "HSE06 often makes so wide a gap too narrow, by a few tenths of an eV or, in the widest, by over 2 eV, so levels may lie further from one edge or both than is given, and one just inside the true gap may be missed."], "on_the_method": {"known_error": "Twenty donors' levels were 0.13 eV from measured ones on average, but the eight deeper than 0.1 eV were 0.3 off and the worst 1.2."}}, "run_times": {"this_property": ["Our DFT code, r²SCAN single point (16 atoms, 48 k-points): 11 s on 4 vCPUs (Intel Xeon Platinum 8488C).", "Our DFT code, HSE06 single point with band energies (16 atoms, 32 k-points, bands at 1 k-point): 38 s on 16 vCPUs (AMD EPYC).", "Our DFT code, r²SCAN single point with band energies (16 atoms, 96 k-points, bands at 4 k-points): 22 s on 4 vCPUs (AMD EPYC).", "Our DFT code, r²SCAN DFPT Γ-point phonons, permittivity and Born charges with their ground state (16 atoms, 48 k-points, further k-points of its own for the field's response): 29 s on 16 vCPUs (AMD EPYC).", "pydefect, finite-size charge corrections, 14 runs: 2 to 4 s each on 4 vCPUs (AMD EPYC), summing to 33 s.", "Its runs, timed or not, include those on the perfect crystal, and the semilocal search for the defect's structures."]}}